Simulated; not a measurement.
{"formula": "LaCuOTe", "space_group": "P4/nmm", "property": "dielectric response", "method": {"name": "r²SCAN perturbation theory, at 0 K", "program": "dft"}, "notes": ["In our tests on crystals that have gaps under 1.5 eV and no Pb or Bi, the electronic permittivity was up to 40% off.", "Our six compounds of Cu had electronic permittivities 15 to 38% too high.", "The indices and the reflectance, at normal incidence, hold well below the gap and above the vibrations, and the polarisability is by Clausius and Mossotti's relation. A single permittivity is a mean over directions, and the single index and the reflectance follow from the mean electronic permittivity. The principal indices are listed lowest first, and the birefringence is their spread.", "Tensors have x along a and y in the plane of a and b, and a Born tensor is that of the atom at its site's listed position, with a row for each direction of the field.", "The listed frequencies are harmonic, at Γ and transverse, with each degenerate set given once. Stability away from Γ wasn't calculated.", "The values leave out spin–orbit coupling.", "The remaining notes are on the crystal's structure and ground state.", "r²SCAN puts Cu's and Ag's filled d levels too high, so such a compound's gap is typically 0.6 to 1.1 eV too narrow, and can close.", "With spin–orbit coupling a gap in r²SCAN is usually too narrow, so it needn't be nearer the real one than the gap without."], "caution": "Some of these results are doubtful; see the notes after them.", "values": {"static_permittivity": 19.3, "electronic_permittivity": 8.0, "ionic_permittivity": 11.3, "refractive_index": 2.83, "principal_refractive_indices": [2.688, 2.897, 2.897], "birefringence": 0.209, "reflectance_below_the_gap": 0.228, "electronic_polarisability_Å3_per_formula_unit": 13.7, "static_permittivity_tensor": [[20.0, 0, 0], [0, 20.0, 0], [0, 0, 17.8]], "electronic_permittivity_tensor": [[8.39, 0, 0], [0, 8.39, 0], [0, 0, 7.22]], "born_charges_e": [{"site": "La", "mean": 4.84, "tensor": [[4.67, 0, 0], [0, 4.67, 0], [0, 0, 5.18]]}, {"site": "Cu", "mean": 0.82, "tensor": [[0.95, 0, 0], [0, 0.95, 0], [0, 0, 0.56]]}, {"site": "O", "mean": -3.48, "tensor": [[-3.25, 0, 0], [0, -3.25, 0], [0, 0, -3.95]]}, {"site": "Te", "mean": -2.18, "tensor": [[-2.37, 0, 0], [0, -2.37, 0], [0, 0, -1.8]]}], "infrared_active_frequencies_cm-1": [63, 77, 119, 141, 280, 409], "permittivity_that_each_adds": [1.47, 1.49, 2.32, 0.76, 3.98, 1.29], "other_optical_frequencies_cm-1": [18, 105, 119, 138, 138, 182, 294, 400], "highest_polar_longitudinal_frequency_cm-1": 511}, "structure": {"origin_choice": 2, "cell": {"a": 4.178, "c": 9.376}, "sites": [["La", "2c", 0.25, 0.25, 0.3737], ["Cu", "2a", 0.75, 0.25, 0], ["O", "2b", 0.75, 0.25, 0.5], ["Te", "2c", 0.25, 0.25, 0.8266]], "relaxed_in": "r²SCAN", "starting_structure": "a calculated one from the Materials Project"}, "ground_state": {"method": "r²SCAN", "program": "dft", "energy_above_hull_meV_per_atom": 9, "magnetic_order": "none"}, "notes_on_the_results": {"notes": ["The k-mesh may be coarse for the vibrations. It wasn't refined further, since a small error in their forces would change the static permittivity by under 4%.", "The least direct gap is only 1.48 eV in r²SCAN, whose gaps are usually too narrow, so the electronic permittivity and the figures that follow from it may be too large. In our tests r²SCAN's ε∞ was 7% above measurement in GaAs, but 29% in Cu₂O, whose band edge has d states.", "Of the 11.3 that the ions add to the mean permittivity, 3.98 comes from the vibration at 280 cm⁻¹ (kinetic energy 91% O), 2.32 from that at 119 cm⁻¹ (48% Te and 48% Cu) and 1.49 from that at 77 cm⁻¹ (53% La, 24% Te and 20% Cu). The lowest vibration that adds 0.1 or more is at 63 cm⁻¹ (48% La, 34% Cu and 15% Te), and adds 1.47. The polar vibrations' mean frequency, weighted by what each adds and taken over inverse squares, is 114 cm⁻¹.", "The lowest optical vibration's kinetic energy is 59% Cu and 40% Te, and the highest one's 92% O.", "The lowest frequency is too near zero to tell whether the crystal would distort, since for such a vibration a real one under 20 cm⁻¹ can't be told from an imaginary one.", "The structure's symmetry forbids piezoelectricity."], "on_the_method": {"known_error": "In our tests against measurements, in r²SCAN, electronic permittivities over 5, in transition metals' compounds, were typically 16% too high (12 crystals), and static ones under 20 in those compounds were 13% off (10, mostly measured at room temperature)."}}, "run_times": {"this_property": ["r²SCAN DFPT Γ-point phonons, permittivity and Born charges with their ground state (8 atoms, 128 k-points, 432-point k-mesh for the density and further k-points of its own for the field's response): 53 s on 16 vCPUs (AMD EPYC)."]}}